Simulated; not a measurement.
{"formula": "Ni15IrGe4", "space_group": "P4/mmm", "property": "plasma frequency and Fermi velocity", "method": {"name": "r²SCAN", "program": "The DFT code and BoltzTraP2 26.3.1", "known_error": "In our tests on 28 metals, its plasma frequencies missed the measured ones by 13% in the median and were mostly too high, most of all in the magnets Fe and FeSn, at 1.7 and 2.6 times the measured."}, "notes": ["BoltzTraP2 interpolated the bands from 1512 irreducible k-points. The sums over the Fermi surface are at 300 K, without spin–orbit coupling. The plasma frequency is Drude's, unscreened. All electrons are taken to have one mean free path λ, which isn't calculated. Correlations that make electrons heavier are left out.", "These are the figures of the magnetic order that is given, and can change much with that order.", "The remaining notes are on the crystal's structure and ground state.", "The magnetic orders were compared without spin–orbit coupling, which is strong on Ir, and can change which is lowest.", "r²SCAN can give a metal moments that are too large, or that the real one lacks, and can choose the wrong order."], "caution": "The crystal's structure or ground state is in some doubt; see the notes after the results.", "values": {"plasma_frequency_eV": 2.47, "rms_fermi_velocity_1e5_m_per_s": 1.92, "resistivity_times_mean_free_path_1e-16_ohm_m2": 18.5, "lowest_plasma_frequency_eV": 1.67, "highest_plasma_frequency_eV": 2.79, "resistivity_times_mean_free_path_along_best_axis_1e-16_ohm_m2": 14.9, "resistivity_times_mean_free_path_along_worst_axis_1e-16_ohm_m2": 35.6, "spin_polarisation_of_current_percent": 23}, "structure": {"cell": {"a": 3.549, "c": 17.737}, "sites": [["Ni", "1a", 0, 0, 0], ["Ni", "2e", 0, 0.5, 0.5], ["Ni", "2g", 0, 0, 0.2025], ["Ni", "2g", 0, 0, 0.4008], ["Ni", "4i", 0, 0.5, 0.1024], ["Ni", "4i", 0, 0.5, 0.3015], ["Ir", "1c", 0.5, 0.5, 0], ["Ge", "2h", 0.5, 0.5, 0.2029], ["Ge", "2h", 0.5, 0.5, 0.4008]], "relaxed_in": "r²SCAN", "starting_structure": "a calculated one from the Alexandria database"}, "ground_state": {"method": "r²SCAN", "program": "dft", "energy_above_hull_meV_per_atom": 28, "magnetic_order": "ferromagnetic", "kind_of_order_is_decided_in_this_method": false}, "notes_on_the_results": {"notes": ["The plasma frequency is 2.79 eV in the ab plane and 1.67 along c, with a root mean square of 2.47.", "The resistivity times λ is 14.9 × 10⁻¹⁶ Ω m² in the ab plane and 35.6 along c, with a harmonic mean of 18.5.", "The mean plasma frequency is 1.94 eV for the majority spin and 1.53 eV for the minority spin, which add in squares. In these sums the two spins have 0.17 and 0.54 states per eV and atom, with root-mean-square velocities of 3.09 and 1.36 × 10⁵ m/s. With one relaxation time, the current's spin polarisation is 23%, in favour of the majority spin.", "The remaining notes are on the crystal's structure and ground state.", "The magnetic order is undecided, since the lowest states are too close to rank with confidence."]}, "run_times": {"this_property": ["r²SCAN single point with band energies, 22 runs (20 atoms, 968 k-points, spin-polarised): from 70 s to 3.4 min (both of those: bands at 216 k-points) on 16 vCPUs, summing to 47 min.", "BoltzTraP2, band interpolation and Boltzmann transport, 5 runs (20 atoms, 32 bands): from 5 s (112 irreducible k-points) to 26 s (1,512 irreducible k-points) on 4 vCPUs (AMD EPYC), summing to 53 s.", "Together these used 13 vCPU-hours."]}}